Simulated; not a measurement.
{"series": "Zr(CH2)* → Zr* + CH2*, on the clean faces of conductors", "what_changes": "the face", "about": "These values are gathered from the members' own records, and the series may have further members that aren't given here. A pair of members is compared in the methods that have both. The methods disagree on it if two put it in opposite orders, each by more than any stated margin, and it's otherwise too close to tell if one is within that margin. Signs are counted likewise. A percentage is null where the mean size is within the margin. Agreement between methods doesn't show that they're right.", "quantities": [{"quantity": "the reaction's energy, in eV", "methods_and_checks": ["Plane-wave PAW DFT. rev-vdW-DF2 made the structures and vibrations, from starts that learned potentials proposed, and r²SCAN+rVV10, optB88-vdW and RPBE are single points on those structures. optB88-vdW is close kin to rev-vdW-DF2, so their agreement shows little, and RPBE has no dispersion, so it binds large fragments too weakly. A star marks what is adsorbed. Each fragment is alone in its cell on a clean face, where a film that grows is crowded and rough. Energies are electronic, with no zero-point energy unless they say so. Against 9 binding energies of H, O and small molecules on Ru, Rh and Ir, derived from measurements, the mean absolute error was 0.33 eV (29% of the mean size) in rev-vdW-DF2, 0.49 (43%) in r²SCAN+rVV10, 0.33 (29%) in optB88-vdW and 0.29 (25%) in RPBE. In rev-vdW-DF2, all of them were too strong. RPBE's error is mostly that of NH₃ and two alkanes, which it binds too weakly or not at all. In rev-vdW-DF2, 7 differences between them of over 0.2 eV (0.61 on average) were 25% off, and 100% had the right sign. So rev-vdW-DF2 missed our pass mark (0.2 eV and 25%, with differences under 50% off and 85% right in sign). Trends between faces are barely tested. No measured case had a halogen, a precursor or a large ligand, or was on Mo or a compound. In all 26 whole reactions that were checked against tabulated enthalpies (of metal halides, carbonyls and RuO₄), all four methods put the way from the gaseous precursor to the film too far uphill, by a mean 1.6 to 1.9 eV a molecule (47% to 57% of the mean size). Their spread doesn't show this error, and how it's shared among the steps is unknown."], "members": [{"member": "D0₂₃-ZrAl₃(110)", "rev-vdW-DF2": 0.04, "r²SCAN+rVV10": 0.05, "optB88-vdW": -0.02, "RPBE": -0.09}, {"member": "ZrSi₂(021)", "rev-vdW-DF2": -0.04, "r²SCAN+rVV10": -0.05, "optB88-vdW": -0.11, "RPBE": -0.18}], "agreement": {"margin": 0.05, "all methods but RPBE": {"on_each_member's_sign": {"agree": 0, "disagree": 0, "too_close_to_tell": 2}, "on_each_pair's_order": {"agree": 1, "disagree": 0}}, "all methods": {"on_each_member's_sign": {"agree": 0, "disagree": 0, "too_close_to_tell": 2}, "on_each_pair's_order": {"agree": 1, "disagree": 0}}, "r²SCAN+rVV10 against rev-vdW-DF2": {"on_each_member's_sign": {"agree": 0, "disagree": 0, "too_close_to_tell": 2}, "on_each_pair's_order": {"agree": 1, "disagree": 0}, "mean_difference": 0.0, "mean_absolute_difference_as_percent_of_the_mean_size": null, "mean_absolute_difference_in_changes_between_members_as_percent_of_their_mean_size": 25.0}, "optB88-vdW against rev-vdW-DF2": {"on_each_member's_sign": {"agree": 0, "disagree": 0, "too_close_to_tell": 2}, "on_each_pair's_order": {"agree": 1, "disagree": 0}, "mean_difference": -0.065, "mean_absolute_difference_as_percent_of_the_mean_size": null, "mean_absolute_difference_in_changes_between_members_as_percent_of_their_mean_size": 12.5}, "RPBE against rev-vdW-DF2": {"on_each_member's_sign": {"agree": 0, "disagree": 0, "too_close_to_tell": 2}, "on_each_pair's_order": {"agree": 1, "disagree": 0}, "mean_difference": -0.135, "mean_absolute_difference_as_percent_of_the_mean_size": null, "mean_absolute_difference_in_changes_between_members_as_percent_of_their_mean_size": 12.5}}}, {"quantity": "the barrier, as the rise from the reactants to the highest of them, the top and the products, in eV", "methods_and_checks": ["Plane-wave PAW DFT. rev-vdW-DF2 made the structures and vibrations, from starts that learned potentials proposed, and r²SCAN+rVV10, optB88-vdW and RPBE are single points on those structures. optB88-vdW is close kin to rev-vdW-DF2, so their agreement shows little, and RPBE has no dispersion, so it binds large fragments too weakly. A star marks what is adsorbed. Each fragment is alone in its cell on a clean face, where a film that grows is crowded and rough. Energies are electronic, with no zero-point energy unless they say so. Against 15 barriers of small molecules on Ru, Rh, Ir and NiAl, derived from measurements (three are those of functionals that match molecular beams, one of them RPBE), the mean absolute error was 0.41 eV (46% of the mean size) in rev-vdW-DF2, 0.50 (55%) in r²SCAN+rVV10, 0.35 (39%) in optB88-vdW and 0.16 (18%) in RPBE. On average rev-vdW-DF2 put the 7 from the gas 0.56 eV (77%) too low, the 5 splittings on the surface 0.29 eV (31%) too low and the 3 recombinations 0.28 eV (22%) too high. In rev-vdW-DF2, 29 differences between them of over 0.2 eV (0.87 on average) were 58% off, and 86% had the right sign. So rev-vdW-DF2 missed our pass mark (0.2 eV and 25%, with differences under 50% off and 85% right in sign). RPBE met it. Trends between faces are barely tested. No measured case had a halogen, a precursor or a large ligand, or was on Mo or a silicide. In all 26 whole reactions that were checked against tabulated enthalpies (of metal halides, carbonyls and RuO₄), all four methods put the way from the gaseous precursor to the film too far uphill, by a mean 1.6 to 1.9 eV a molecule (47% to 57% of the mean size). Their spread doesn't show this error, and how it's shared among the steps is unknown."], "members": [{"member": "D0₂₃-ZrAl₃(110)", "rev-vdW-DF2": 0.91, "r²SCAN+rVV10": 0.89, "optB88-vdW": 0.84, "RPBE": 0.82}, {"member": "ZrSi₂(021)", "rev-vdW-DF2": 0.83, "r²SCAN+rVV10": 0.94, "optB88-vdW": 0.79, "RPBE": 0.73}], "agreement": {"margin": 0.05, "all methods but RPBE": {"on_each_member's_sign": {"agree": 2, "disagree": 0}, "on_each_pair's_order": {"agree": 0, "disagree": 0, "too_close_to_tell": 1}}, "all methods": {"on_each_member's_sign": {"agree": 2, "disagree": 0}, "on_each_pair's_order": {"agree": 0, "disagree": 0, "too_close_to_tell": 1}}, "r²SCAN+rVV10 against rev-vdW-DF2": {"on_each_member's_sign": {"agree": 2, "disagree": 0}, "on_each_pair's_order": {"agree": 0, "disagree": 0, "too_close_to_tell": 1}, "mean_difference": 0.045, "mean_absolute_difference_as_percent_of_the_mean_size": 7.5, "mean_absolute_difference_in_changes_between_members_as_percent_of_their_mean_size": 162.5}, "optB88-vdW against rev-vdW-DF2": {"on_each_member's_sign": {"agree": 2, "disagree": 0}, "on_each_pair's_order": {"agree": 0, "disagree": 0, "too_close_to_tell": 1}, "mean_difference": -0.055, "mean_absolute_difference_as_percent_of_the_mean_size": 6.3, "mean_absolute_difference_in_changes_between_members_as_percent_of_their_mean_size": 37.5}, "RPBE against rev-vdW-DF2": {"on_each_member's_sign": {"agree": 2, "disagree": 0}, "on_each_pair's_order": {"agree": 1, "disagree": 0}, "mean_difference": -0.095, "mean_absolute_difference_as_percent_of_the_mean_size": 10.9, "mean_absolute_difference_in_changes_between_members_as_percent_of_their_mean_size": 12.5}}}]}